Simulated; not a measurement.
{"formula": "Ba3V2O7", "space_group": "I4/mmm", "property": "phonon spectrum", "method": {"name": "harmonic phonons by finite displacements in r²SCAN+U", "program": "Our DFT code for the forces and phonopy 4.13 for the interpolation, with our own scripts for the force constants and sums", "known_error": "In our tests of r²SCAN, 11 of 136 crystals with a measured structure had an imaginary mode, and in 7 crystals whose lowest mode was at 20i to 73i cm⁻¹, VASP's lay within 9 cm⁻¹ of it."}, "notes": ["The force constants are from frozen waves at 5 distinct wavevectors, on a superlattice that is at least 8 Å across.", "Its magnetic state has less symmetry than its space group, as has any distortion that comes with it, which can split modes, and where it makes two kinds of one named point, the softer is listed.", "The LO–TO splitting is from Born charges and ε∞ found by perturbation theory in our DFT code with PBEsol+U, on the crystal as relaxed in PBEsol+U, with a U of 2.4 eV on V, so the longitudinal modes and the highest frequency are less sure than the rest.", "The optical frequencies at Γ are without the shift of the longitudinal modes.", "The zone's boundary is listed only where a wave doubles the cell.", "The dispersion's lines are in the reciprocal axes of the conventional cell, and run from Γ up to the wave that doubles the primitive cell. A point with * is interpolated, which is least sure for the lowest branches, and can make a real mode imaginary. At ζ = 0 the longitudinal modes have their shift for that direction. On a superlattice under 10 Å across, a low mode with * can be off by half or more, as one was in our test of HfVGe. The moments make some equivalent directions unlike. Each line is only one of those, and its indices don't say which.", "A negative frequency is an imaginary one.", "Wavevectors q are in the reciprocal axes of the conventional cell.", "The remaining notes are on the crystal's structure and ground state.", "r²SCAN+U can choose the wrong magnetic order, or give one to a crystal that really has none.", "A U can give moments to a compound with one d electron that really has none, as it does the metal SrVO₃, and VO₂, whose ions really pair."], "caution": "Some of these results are doubtful; see the notes after them.", "values": {"has_imaginary_modes": true, "most_imaginary_frequency_cm-1": -96, "most_imaginary_at": "q = (1/2, 1/2, 0)", "highest_frequency_cm-1": 706, "optical_frequencies_at_gamma_cm-1": [-93, -92, 42, 42, 97, 97, 102, 102, 128, 147, 181, 181, 183, 190, 190, 246, 296, 296, 322, 322, 327, 334, 334, 347, 369, 439, 439, 462, 462, 468, 479, 641, 652], "highest_longitudinal_frequency_at_gamma_cm-1": 657, "frequencies_at_zone_boundary_cm-1": {"q = (1/2, 1/2, 0)": [-96, 103, 108, 112, 113, 123, 124, 124, 129, 141, 190, 203, 213, 217, 226, 229, 273, 274, 326, 327, 357, 360, 360, 362, 378, 378, 409, 426, 426, 438, 460, 474, 475, 488, 684, 706], "q = (0, 0, 1)": [-86, -86, 32, 32, 37, 37, 68, 80, 81, 105, 105, 108, 159, 180, 180, 184, 192, 192, 255, 300, 300, 318, 318, 326, 334, 334, 348, 439, 439, 454, 462, 462, 491, 629, 659, 677], "q = (1/2, 0, 1/2)": [-61, 16, 93, 98, 99, 100, 108, 109, 109, 116, 154, 196, 203, 204, 220, 224, 230, 259, 265, 288, 309, 323, 326, 332, 376, 410, 415, 422, 430, 447, 449, 475, 499, 509, 656, 681]}, "dispersion_cm-1": {"(ζ, 0, 0)": {"ζ = 0": [-93, 0, 0, 0, 42, 42, 97, 97, 100, 102, 128, 147, 174, 181, 183, 190, 190, 246, 271, 296, 321, 322, 322, 327, 334, 347, 369, 439, 439, 454, 462, 468, 479, 565, 641, 652], "ζ = 1/2*": [-61, 17, 93, 98, 99, 101, 106, 108, 112, 116, 154, 197, 203, 203, 220, 221, 234, 258, 264, 288, 309, 323, 326, 332, 376, 410, 413, 427, 428, 443, 449, 483, 492, 511, 656, 681], "ζ = 1": [-86, -86, 32, 32, 37, 37, 68, 80, 81, 105, 105, 108, 159, 180, 180, 184, 192, 192, 255, 300, 300, 318, 318, 326, 334, 334, 348, 439, 439, 454, 462, 462, 491, 629, 659, 677]}, "(ζ, ζ, 0)": {"ζ = 0": [-93, 0, 0, 0, 42, 42, 97, 97, 100, 102, 128, 147, 174, 181, 183, 190, 190, 246, 271, 296, 321, 322, 322, 327, 334, 347, 369, 439, 439, 454, 462, 468, 479, 565, 641, 652], "ζ = 1/4*": [31, 78, 91, 98, 103, 112, 114, 123, 127, 152, 208, 211, 216, 231, 240, 240, 250, 265, 268, 291, 301, 303, 316, 339, 344, 368, 400, 422, 425, 450, 463, 478, 480, 512, 655, 675], "ζ = 1/2": [-96, 103, 108, 112, 113, 123, 124, 124, 129, 141, 190, 203, 213, 217, 226, 229, 273, 274, 326, 327, 357, 360, 360, 362, 378, 378, 409, 426, 426, 438, 460, 474, 475, 488, 684, 706]}, "(0, 0, ζ)": {"ζ = 0": [-93, -92, 0, 0, 0, 42, 42, 97, 97, 102, 102, 128, 153, 181, 181, 190, 190, 200, 246, 296, 296, 322, 322, 327, 334, 334, 347, 439, 439, 462, 462, 467, 479, 637, 652, 657], "ζ = 1/2*": [-89, -89, 20, 20, 40, 40, 43, 89, 89, 104, 104, 119, 156, 180, 180, 191, 191, 192, 251, 298, 298, 320, 320, 326, 334, 334, 347, 439, 439, 459, 462, 462, 487, 632, 654, 669], "ζ = 1": [-86, -86, 32, 32, 37, 37, 68, 80, 81, 105, 105, 108, 159, 180, 180, 184, 192, 192, 255, 300, 300, 318, 318, 326, 334, 334, 348, 439, 439, 454, 462, 462, 491, 629, 659, 677]}}, "density_of_states": {"bin_width_cm-1": 40, "percent_of_modes": [1, 3, 16, 7, 4, 11, 8, 8, 8, 5, 7, 9, 5, 1, 0, 0, 4, 1], "percent_imaginary": 1.9}, "mean_frequency_cm-1": null, "zero_point_energy_meV_per_atom": null, "vibrational_entropy_J_per_K_mol_atoms": null, "isochoric_heat_capacity_J_per_K_mol_atoms": null}, "structure": {"cell": {"a": 4.03, "c": 20.74}, "sites": [["Ba", "2a", 0, 0, 0], ["Ba", "4e", 0, 0, 0.1796], ["V", "4e", 0, 0, 0.4054], ["O", "2b", 0, 0, 0.5], ["O", "4e", 0, 0, 0.3169], ["O", "8g", 0, 0.5, 0.0938]], "relaxed_in": "r²SCAN+U (U = 1 eV on V)", "starting_structure": "a calculated one from the Open Quantum Materials Database"}, "ground_state": {"method": "r²SCAN+U", "program": "our DFT code", "energy_above_hull_meV_per_atom": 52, "magnetic_order": "antiferromagnetic"}, "notes_on_the_results": {"notes": ["There are imaginary modes at 5 of the 5 wavevectors that were calculated. The lowest calculated mode is 96i cm⁻¹ at q = (1/2, 1/2, 0). It has 61% of its kinetic energy on V and 37% on O, and moves the atoms mostly along c. O moves furthest. So the crystal would distort at 0 K, unless zero-point motion prevents it. Heat can make such a structure stable, which harmonic phonons can't show.", "The sums over the modes don't count as values, since they need every mode to be real. With every imaginary mode, which is 1.9% of all, taken as a real one of the same size, the sums over the zone give a mean frequency of 286 cm⁻¹, a zero-point energy of 53.2 meV per atom, and at 298 K an entropy of 24.2 and a heat capacity of 20.8 J/(K·mol of atoms).", "The forces are those of its calculated antiferromagnetic order at 0 K.", "The remaining notes are on the crystal's structure and ground state.", "The lowest calculated mixture of competing phases rests on the fitted energy of V, with which that metal's compounds are usually off by 0.1 eV for each of its atoms, and seldom by over 0.3. Alloys and other metal-rich compounds of V are left out in r²SCAN+U, and one of them might lower the mixture."]}, "run_times": {"this_property": ["Our DFT code, r²SCAN+U single point, 54 runs (spin-polarised): from 26 s (24 atoms, 160 k-points) to 18 min (48 atoms, 80 k-points) on 16 vCPUs, summing to 2.7 h.", "Our DFT code, PBEsol+U single point, 4 runs (24 atoms, spin-polarised): from 7 s (24 k-points, light settings) to 13 s (32 k-points) on 4 vCPUs (AMD EPYC), summing to 40 s.", "Our DFT code, PBEsol+U single point, 2 runs (24 atoms, spin-polarised): 12 s (128 k-points) and 13 s (160 k-points) on 16 vCPUs (AMD EPYC).", "Our DFT code, PBEsol+U search for the lowest filling of the orbitals, 2 runs (24 atoms, 15 k-points, spin-polarised, light settings): 6 to 75 s each on 4 vCPUs (AMD EPYC).", "Our DFT code, PBEsol+U relaxation (24 atoms, 75 k-points, spin-polarised, 6 steps): 13 s on 16 vCPUs (AMD EPYC).", "Our DFT code, PBEsol+U single point with band energies, 3 runs (24 atoms, 128 k-points, spin-polarised): from 14 s (bands at 23 k-points) to 22 s (bands at 83 k-points) on 16 vCPUs (AMD EPYC), summing to 55 s.", "Our DFT code, PBEsol+U DFPT permittivity and Born charges with their ground state (24 atoms, 128 k-points, 256-point k-mesh for the field's response in a reduced basis, spin-polarised): 7.1 min on 32 vCPUs (AMD EPYC).", "phonopy, phonon spectrum and thermal properties from given force constants (12 atoms): 3 s on 4 vCPUs (AMD EPYC).", "phonopy, phonon density of states from given force constants (12 atoms): 2 s on 4 vCPUs (AMD EPYC).", "phonopy, phonon dispersion from given force constants (12 atoms): 2 s on 4 vCPUs (AMD EPYC).", "Together these used 48 vCPU-hours."]}}